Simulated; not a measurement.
{"formula": "Mn3SnC", "space_group": "Pm-3m", "property": "Bader charges", "method": {"name": "r²SCAN, with Bader's analysis of the density", "program": "our DFT code", "known_error": "In our tests on over 100 crystals, our DFT code's and VASP's mean charges of an element differed by 0.01 e in the median, and by about 0.3 e at most, in perchlorates, where our DFT code's match a calculation with all the electrons."}, "notes": ["A Bader charge is not an oxidation state: in a salt it's usually smaller, and in an alloy it also counts how the atoms share the space.", "Our own script averages the atoms' charges, and gives any maximum of the density on a bond between two like atoms of a non-metal or metalloid to those atoms.", "Electrons between the atoms, as in an electride, count as an atom's unless the density has a maximum there.", "The values leave out spin–orbit coupling.", "The remaining notes are on the crystal's structure and ground state.", "r²SCAN can give a metal moments that are too large, or that the real one lacks, and can choose the wrong order.", "r²SCAN's large moments on Mn made several metals' volumes over 5% too large in our tests."], "caution": "The crystal's structure or ground state is in some doubt; see the notes after the results.", "values": {"mean_charges_e": {"Mn": 0.72, "Sn": -0.48, "C": -1.68}, "mean_basin_volumes_Å3": {"Mn": 11.5, "Sn": 22.7, "C": 11.1}}, "structure": {"cell": {"a": 4.091}, "sites": [["Mn", "3c", 0, 0.5, 0.5], ["Sn", "1a", 0, 0, 0], ["C", "1b", 0.5, 0.5, 0.5]], "relaxed_in": "r²SCAN", "starting_structure": "a calculated one from the Materials Project"}, "ground_state": {"method": "r²SCAN", "program": "our DFT code", "energy_above_hull_meV_per_atom": 0, "magnetic_order": "antiferromagnetic"}, "notes_on_the_results": {"notes": ["The remaining notes are on the crystal's structure and ground state.", "In its magnetic order, a distortion strains the crystal by up to 2.9%, which is averaged out in the structure that is given."]}, "run_times": {"this_property": ["Our DFT code, r²SCAN single point with Bader charges (10 atoms, 9×9×9 k-mesh, spin-polarised): 29 s on 16 vCPUs (AMD EPYC)."]}}